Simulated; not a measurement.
{"formula": "SrSnO3", "space_group": "Imma", "property": "band gap's change with temperature", "method": {"name": "the non-adiabatic theory of Allen, Heine and Cardona, with r²SCAN's electrons and harmonic phonons from displaced atoms in a supercell", "program": "VASP 6.6.1, with our DFT code for the Born charges and the electronic permittivity; phonopy 4.13.0 to test the phonons; and our own scripts for the force constants", "known_error": "In our tests on tetrahedral group IV, III–V and II–VI semiconductors, 12 slopes near 300 K were typically 12% off measurement, mostly too gentle, and 15 zero-point shifts 40% off (most against the values in Miglio et al., arXiv:2011.12765), mostly too large in size, but other crystals may err far more: in LiH the method missed nearly all of the gap's measured fall from 0 to 300 K."}, "notes": ["The values leave out spin–orbit coupling.", "The remaining notes are on the crystal's structure and ground state.", "The gap in r²SCAN is typically 20 to 30% too narrow, by our tests."], "structure": {"cell": {"a": 5.717, "b": 8.05, "c": 5.763}, "sites": [["Sr", "4e", 0, 0.25, 0.4927], ["Sn", "4a", 0, 0, 0], ["O", "4e", 0, 0.25, 0.9267], ["O", "8g", 0.25, 0.0402, 0.25]], "relaxed_in": "r²SCAN", "starting_structure": "a calculated one from the Materials Project"}, "values": {"slope_at_300_K_meV_per_K": null, "zero_point_shift_meV": null, "shift_at_300_K_meV": null}, "ground_state": {"method": "r²SCAN", "program": "our DFT code", "energy_above_hull_meV_per_atom": 0, "band_gap_eV": 2.56, "band_gap_with_spin_orbit_eV": 2.56, "magnetic_order": "none"}, "notes_on_the_results": {"notes": ["No shift is given. In r²SCAN it has an imaginary phonon, of 9i meV, away from Γ, so there are no harmonic vibrations to average over. Anharmonicity, which is left out, may still hold a warm crystal in this structure."]}, "run_times": {"this_property": ["Our DFT code, r²SCAN single point (10 atoms, 5×5×5 k-mesh): 3 s on 4 vCPUs (AMD EPYC).", "Our DFT code, r²SCAN DFPT permittivity and Born charges with their ground state (10 atoms, 5×5×5 k-mesh, 6×6×6 k-mesh for the field's response in a reduced basis): 58 s on 16 vCPUs (AMD EPYC).", "The learned potential PET-OMAD, relaxation, and quasi-harmonic phonons in supercells (10-atom unit cell): 56 s on 4 vCPUs (Intel Xeon).", "The learned potential PET-MAD, relaxation, and quasi-harmonic phonons in supercells (10-atom unit cell): 85 s on 4 vCPUs (Intel Xeon)."]}}